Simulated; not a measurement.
{"formula": "Ca2BN", "space_group": "C2/m", "property": "plasma frequency and Fermi velocity", "method": {"name": "r²SCAN+rVV10", "program": "The DFT code and BoltzTraP2 26.3.1", "known_error": "In our tests on 28 metals, its plasma frequencies missed the measured ones by 13% in the median and were mostly too high, most of all in the magnets Fe and FeSn, at 1.7 and 2.6 times the measured."}, "notes": ["BoltzTraP2 interpolated the bands from 952 irreducible k-points. The sums over the Fermi surface are at 300 K, without spin–orbit coupling. The plasma frequency is Drude's, unscreened. All electrons are taken to have one mean free path λ, which isn't calculated. Correlations that make electrons heavier are left out."], "values": {"plasma_frequency_eV": 2.85, "rms_fermi_velocity_1e5_m_per_s": 4.66, "resistivity_times_mean_free_path_1e-16_ohm_m2": 29.5, "lowest_plasma_frequency_eV": 1.94, "highest_plasma_frequency_eV": 3.34, "resistivity_times_mean_free_path_along_best_axis_1e-16_ohm_m2": 22.4, "resistivity_times_mean_free_path_along_worst_axis_1e-16_ohm_m2": 56.6}, "structure": {"cell": {"a": 12.799, "b": 3.542, "c": 9.267, "beta": 131.76}, "sites": [["Ca", "4i", 0.061, 0, 0.3482], ["Ca", "4i", 0.2911, 0, 0.8847], ["B", "4i", 0.426, 0, 0.3877], ["N", "4i", 0.3749, 0, 0.1999]], "relaxed_in": "r²SCAN+rVV10", "starting_structure": "a calculated one, made by putting other elements into a structure from the Materials Project or the Crystallography Open Database and relaxing it with the learned potential PET-OMat"}, "ground_state": {"method": "r²SCAN+rVV10", "program": "dft", "energy_above_hull_meV_per_atom": 18, "magnetic_order": "none"}, "notes_on_the_results": {"notes": ["The plasma frequency is 3.34 eV along b, 3.07 at 9° from the normal to the ab plane and 1.94 at 9° from a, with a root mean square of 2.85. On their own k-mesh, these sums have 0.28 states per eV and atom at the Fermi level.", "The resistivity times λ is 22.4 × 10⁻¹⁶ Ω m² along b, 25.4 at 9° from the normal to the ab plane and 56.6 at 9° from a, with a harmonic mean of 29.5."]}, "run_times": {"this_property": ["r²SCAN+rVV10 single point with band energies, 5 runs (8 atoms, 288 k-points): from 9 s (bands at 148 k-points) to 14 s (bands at 952 k-points) on 16 vCPUs (AMD EPYC), summing to 54 s.", "BoltzTraP2, band interpolation and Boltzmann transport, 3 runs (8 atoms, 3 bands): from 3 s (148 irreducible k-points) to 4 s (952 irreducible k-points) on 4 vCPUs, summing to 10 s.", "Together these used 15 vCPU-minutes."]}}